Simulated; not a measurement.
{"formula": "RbFeP2O7", "space_group": "P2_1/c", "property": "altermagnetism and spin splitting", "method": {"name": "r²SCAN+U (U = 2.5 eV on Fe)", "program": "dft", "known_error": "Its classing of a given order agreed with a second analysis for all 137 antiferromagnets in our tests, and r²SCAN overstated the largest splitting by 40% in the one metal that we set against photoemission (Yang et al., arXiv:2405.12575)."}, "notes": ["These values belong to the calculated collinear order, which may well not be the real one, and another order would have others.", "In the calculated order, spins are opposed in all of the Fe–Fe pairs at 5.14 Å and in none at 5.20 Å. The real crystal's pattern can be another.", "The remaining notes are on the crystal's structure and ground state.", "In our tests on oxides, the gap in r²SCAN with a U missed measured ones by 0.5 eV on average, and was about as often too wide as too narrow.", "r²SCAN+U can choose the wrong magnetic order, or give one to a crystal that really has none."], "caution": "Some of these results are doubtful; see the notes after them.", "values": {"is_altermagnet": true, "largest_spin_moment_within_a_sphere_μB": 4.07, "wave_type": "d", "mean_splitting_in_the_top_1_eV_of_filled_states_eV": 0.016, "mean_splitting_in_the_bottom_1_eV_of_empty_states_eV": 0.0, "largest_splitting_in_those_filled_states_eV": 0.095, "is_clearly_below_other_sorts_of_order": false, "best_other_order_less_best_altermagnet_meV_per_magnetic_atom": 0.0}, "structure": {"cell": {"a": 7.509, "b": 10.04, "c": 8.317, "beta": 105.71}, "sites": [["Rb", "4e", 0.185, 0.1862, 0.0498], ["Fe", "4e", 0.2373, 0.5996, 0.2595], ["P", "4e", 0.1326, 0.5952, 0.8318], ["P", "4e", 0.4347, 0.6333, 0.6871], ["O", "4e", 0.0036, 0.5039, 0.2731], ["O", "4e", 0.0859, 0.7347, 0.7607], ["O", "4e", 0.149, 0.5869, 0.0152], ["O", "4e", 0.3208, 0.6044, 0.5109], ["O", "4e", 0.3319, 0.5556, 0.8075], ["O", "4e", 0.371, 0.0761, 0.77], ["O", "4e", 0.444, 0.7201, 0.2369]], "relaxed_in": "r²SCAN+U (U = 2.5 eV on Fe)", "starting_structure": "a measured one from the Crystallography Open Database"}, "ground_state": {"method": "r²SCAN+U", "program": "dft", "energy_above_hull_meV_per_atom": 0, "magnetic_order": "antiferromagnetic"}, "notes_on_the_results": {"notes": ["It is an altermagnet, of d-wave type. No translation or inversion takes one spin's atoms to the other's, but a twofold screw rotation does. So the two spins' bands are split, with a sign that changes across two surfaces through Γ. Of the orders that were searched, the best that isn't an altermagnet lies within 0.5 meV per Fe of it, which is too close to rank. That compares the best order of each sort on the structure and k-points of the search's rougher runs, and so leaves out what each gains by relaxing. An order that alternates from cell to cell is no altermagnet. For each of the 7 distinct ways to double the cell, the one that is most like this order was also run, with no atom moved from this order's own relaxed structure. The lowest of those, which alternates across the (001) planes, lies within 0.5 meV per Fe of it, which is too close to rank. The energy that is given for the best other order counts the lowest of the doubled cells too.", "The splittings leave out spin–orbit coupling, and are between each band and the same band of the other spin at its k-point. A mean splitting is over a mesh of 251 k-points that is skewed to keep off the planes where symmetry allows no splitting. The largest splitting found in the top 1 eV of the filled states is 0.095 eV, between −0.50 and −0.40 eV from the valence top, at a point near k = (0.3, 0.17, 0.2). Bands are paired in order of energy, which understates a splitting where they cross. Here k is in the reciprocal axes of the conventional cell."]}, "run_times": {"this_property": ["r²SCAN+U single point with band energies (44 atoms, 72 k-points, bands at 125 k-points, spin-polarised): 2.2 min on 16 vCPUs (AMD EPYC).", "r²SCAN+U single point, 8 runs (spin-polarised): from 56 s (44 atoms, 48 k-points) to 2.2 min (88 atoms, 24 k-points) on 16 vCPUs (AMD EPYC), summing to 12 min.", "Together these used 3.7 vCPU-hours."]}}